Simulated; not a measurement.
{"material": "amorphous TiO₂", "defect": "Ru in place of Ti", "method": "These results are calculated by density functional theory, in the hybrid HSE06 unless a key names another functional. The film is modelled by 6 periodic cells, with no surface, which were chosen from 8 for a low energy and a wide gap. First the learned potential PET-MAD-S 1.6 quenched them from the melt at about 50 K/ps, with springs to keep hot anions from pairing. r²SCAN then aged each by keeping whichever of over 100 local disturbances lowered it, and r²SCAN+rVV10 relaxed it to zero stress. Plain r²SCAN then relaxed its atoms once more. Each site is a random Ti atom of a cell. The film only relaxes about the defect, and isn't melted or annealed with it, so an impurity that was there during growth may be bonded otherwise. Our plane-wave PAW DFT code relaxed each charge at fixed volume and spin, first in r²SCAN (500 eV) from distorted starts and from the neighbouring charges' structures, and then in HSE06 (450 eV) from the best of those, and at some sites also from the bond that two holes make in the cell with nothing added, at Γ. Spin–orbit coupling and zero-point motion are left out. Charged cells have Kumagai and Oba's correction, and vertical levels that of Gake et al., both in our own code, with the film's dielectric constants from perturbation theory in r²SCAN, at Γ in one to three of its cells. A carrier that is trapped away from the defect gets a point charge of its own, even in a neutral cell. Where such a neutral has one pair and no spin, the defect's point charge is shifted by the dipole of the ions' moves. With a distant carrier the correction is rough, and can be off by more than the error stated below.", "known_error": "In our tests, mostly on vacancies, H and main-group guests in oxides and nitrides, a site's thermodynamic level in HSE06 moved by 0.05 eV in VASP at the same structures (root mean square), by 0.2 in a cell four times as large, and by 0.2 with 60% more starts, which moved a mean of six sites by 0.1. Most hardly moved, and a few by 1 eV or more. Those starts moved HSE06's vertical levels by 0.4 eV, and formation energies in both HSE06 and r²SCAN by 0.2, apart from two sites in Si₃N₄. Where we compared them, HSE06's gaps of such cells lay from about 1.5 eV under measured ones (SiO₂ and AlN) to about 1 over (Nb₂O₅), so whether a level near an edge is in a real film's gap isn't settled.", "check_against_measurements": "In HSE06, eleven vertical levels in amorphous oxides were 0.9 eV from measured absorption, photoemission and detrapping energies (root mean square), which misses our bar of 0.6, though an absorption also has the attraction that these leave out. The error in a change was 1.2 eV, against 2.1 for predicting none. HSE06's thermodynamic levels in two silicate glasses failed against redox potentials in melts: under 80% of pairs were in order, and changes were worse than predicting none. A melt compensates each charge and these cells don't, and the errors follow the defect's charge, by about 1 eV for each unit.", "definitions": "A level is the Fermi level at which two relaxed charges are equal in energy, whatever barrier lies between them. A vertical level keeps the atoms of its first charge, and has no attraction between electron and hole. Each method's edges are its own highest filled and lowest empty levels of the same cell with nothing added. They can be tail states, and they and the film's own traps can lie on the miscoordinated atoms that a fast quench leaves. U is the level at which a charge gains an electron less that at which it loses one. It is given only at sites where every carrier is on or beside the defect, and the spin on the Ru changes in both steps with no bond between anions made or broken, so its mean needn't be the difference of the mean levels. A carrier counts as spread if under about half of it lies in a sphere of 15 atoms' volume. So small a cell can't hold a shallow, hydrogen-like state. A state with no unpaired electron is spin-restricted. Some vertical levels' final states were also tried with two unpaired electrons, of parallel or opposed spins, and the lowest that is on or beside the defect counts. Each method has its own state of each charge, which is the lowest that it found before any correction, except that one with a spread carrier has to be 0.7 eV lower to count, and one with a carrier trapped elsewhere 0.5 eV. Charges that weren't tried can be lower, as the film itself can trap further carriers. A bond is any contact within 0.45 Å of the covalent radii's sum that no third atom bridges at over 80°. But two cations, or two anions, that have two N or O neighbours in common count as bonded only if they share a filled orbital near the gap. Formation energies have the Fermi level at the method's own valence edge, and exchange atoms with hcp Ru and ω-Ti. They leave out what the glass itself gained, where undoing the defect shows a gain. If the Ru held all the change, its formal valence would be the charge plus 4.", "charges_tried": ["+2", "+1", "0", "−1", "−2"], "sites": 6, "levels": [{"charges": "+2/+1", "above_valence_edge_in_hse06_ev": null, "below_conduction_edge_in_hse06_ev": null, "above_valence_edge_by_site_in_hse06_ev": [1.43, 1.2, 1.28, 1.62, null, 1.37], "above_valence_edge_in_r2scan_ev": null, "notes_on_hse06": ["At 1 of the 6 sites there is no value, as at charge +2 two holes may do better in the bond that they make in the cell with nothing added, which the search didn't settle."]}, {"charges": "+1/0", "above_valence_edge_in_hse06_ev": {"mean": 2.05, "standard_deviation": 0.24, "sites": 6}, "below_conduction_edge_in_hse06_ev": {"mean": 2.19, "standard_deviation": 0.23, "sites": 6}, "above_valence_edge_by_site_in_hse06_ev": [2.35, 1.97, 1.88, 2.34, 1.8, 1.96], "above_valence_edge_in_r2scan_ev": {"mean": 1.54, "standard_deviation": 0.2, "sites": 6}}, {"charges": "0/−1", "above_valence_edge_in_hse06_ev": {"mean": 2.75, "standard_deviation": 0.18, "sites": 6}, "below_conduction_edge_in_hse06_ev": {"mean": 1.49, "standard_deviation": 0.16, "sites": 6}, "above_valence_edge_by_site_in_hse06_ev": [3.06, 2.7, 2.75, 2.82, 2.53, 2.65], "above_valence_edge_in_r2scan_ev": {"mean": 2.08, "standard_deviation": 0.07, "sites": 6}}, {"charges": "−1/−2", "above_valence_edge_in_hse06_ev": {"mean": 3.4, "standard_deviation": 0.13, "sites": 6}, "below_conduction_edge_in_hse06_ev": {"mean": 0.84, "standard_deviation": 0.15, "sites": 6}, "above_valence_edge_by_site_in_hse06_ev": [3.18, 3.46, 3.49, 3.34, 3.36, 3.56], "above_valence_edge_in_r2scan_ev": {"mean": 2.55, "standard_deviation": 0.11, "sites": 6}}], "vertical_levels": [{"from_charge": "+2", "to_charge": "+1", "above_valence_edge_in_hse06_ev": null, "below_conduction_edge_in_hse06_ev": null, "above_valence_edge_by_site_in_hse06_ev": [2.55, 2.49, 2.48, 2.48, null, 3.18], "notes_on_hse06": ["At 1 of the 6 sites there is no value, as a carrier lay away from the defect, the orbital nearest the gap wasn't the defect's, the changed state wasn't found on it, a calculation failed, or a relaxed state is in doubt. Any mean leaves such sites out."]}, {"from_charge": "+1", "to_charge": "+2", "above_valence_edge_in_hse06_ev": {"mean": 0.25, "standard_deviation": 0.32, "sites": 6}, "below_conduction_edge_in_hse06_ev": {"mean": 3.99, "standard_deviation": 0.31, "sites": 6}, "above_valence_edge_by_site_in_hse06_ev": [0.44, 0.11, 0.28, 0.74, -0.21, 0.14], "notes_on_hse06": ["At 1 of the 6 sites it lies within the valence band."]}, {"from_charge": "+1", "to_charge": "0", "above_valence_edge_in_hse06_ev": {"mean": 2.93, "standard_deviation": 0.27, "sites": 6}, "below_conduction_edge_in_hse06_ev": {"mean": 1.31, "standard_deviation": 0.25, "sites": 6}, "above_valence_edge_by_site_in_hse06_ev": [3.14, 3.04, 2.9, 3.26, 2.56, 2.68]}, {"from_charge": "0", "to_charge": "+1", "above_valence_edge_in_hse06_ev": {"mean": 1.22, "standard_deviation": 0.2, "sites": 6}, "below_conduction_edge_in_hse06_ev": {"mean": 3.02, "standard_deviation": 0.2, "sites": 6}, "above_valence_edge_by_site_in_hse06_ev": [1.57, 1.13, 1.06, 1.31, 1.02, 1.24]}, {"from_charge": "0", "to_charge": "−1", "above_valence_edge_in_hse06_ev": {"mean": 3.52, "standard_deviation": 0.23, "sites": 6}, "below_conduction_edge_in_hse06_ev": {"mean": 0.72, "standard_deviation": 0.21, "sites": 6}, "above_valence_edge_by_site_in_hse06_ev": [3.86, 3.47, 3.48, 3.72, 3.32, 3.28]}, {"from_charge": "−1", "to_charge": "0", "above_valence_edge_in_hse06_ev": {"mean": 1.92, "standard_deviation": 0.08, "sites": 6}, "below_conduction_edge_in_hse06_ev": {"mean": 2.33, "standard_deviation": 0.09, "sites": 6}, "above_valence_edge_by_site_in_hse06_ev": [1.85, 1.97, 1.97, 1.88, 1.8, 2.02]}, {"from_charge": "−1", "to_charge": "−2", "above_valence_edge_in_hse06_ev": {"mean": 4.1, "standard_deviation": 0.14, "sites": 5}, "below_conduction_edge_in_hse06_ev": {"mean": 0.15, "standard_deviation": 0.15, "sites": 5}, "above_valence_edge_by_site_in_hse06_ev": [3.89, 4.11, 4.21, 4.24, null, 4.05], "notes_on_hse06": ["At 1 of the 6 sites it lies within the conduction band.", "At 1 of the 6 sites there is no value, as a carrier lay away from the defect, the orbital nearest the gap wasn't the defect's, the changed state wasn't found on it, or a calculation failed. Any mean leaves such sites out."]}, {"from_charge": "−2", "to_charge": "−1", "above_valence_edge_in_hse06_ev": {"mean": 2.62, "standard_deviation": 0.29, "sites": 6}, "below_conduction_edge_in_hse06_ev": {"mean": 1.62, "standard_deviation": 0.3, "sites": 6}, "above_valence_edge_by_site_in_hse06_ev": [2.52, 2.74, 2.77, 2.4, 2.24, 3.04]}], "u_by_charge_in_hse06_ev": {"+1": null, "0": {"mean": 0.7, "standard_deviation": 0.13, "sites": 6}, "−1": {"mean": 0.65, "standard_deviation": 0.29, "sites": 6}}, "states_in_hse06": [{"charge": "+2", "sites_by_where_its_carriers_lie": null, "sites_where_it_is_the_lowest_of_the_charges_tried_somewhere_in_the_gap": 5, "sites_where_the_lowest_charge_is_unknown_as_one_has_no_energy": 1, "sites_by_unpaired_electrons": null, "sites_by_element_with_most_spin": null, "sites_with_a_new_bond_between_anions": null, "spin_on_the_added_Ru_where_the_state_has_unpaired_electrons": null, "bonds_of_the_added_Ru": null, "formation_energy_in_r2scan_ev": null}, {"charge": "+1", "sites_by_where_its_carriers_lie": {"on or beside the defect": 6}, "sites_where_it_is_the_lowest_of_the_charges_tried_somewhere_in_the_gap": 5, "sites_where_the_lowest_charge_is_unknown_as_one_has_no_energy": 1, "sites_by_unpaired_electrons": {"3": 5, "1": 1}, "sites_by_element_with_most_spin": {"Ru": 6}, "spin_on_the_added_Ru_where_the_state_has_unpaired_electrons": {"mean": 1.74, "standard_deviation": 0.55, "sites": 6}, "bonds_of_the_added_Ru": {"O": {"mean_number": 5.7, "mean_length_angstrom": 1.93}}, "formation_energy_in_r2scan_ev": {"mean": 5.85, "standard_deviation": 0.27, "sites": 6}}, {"charge": "0", "sites_by_where_its_carriers_lie": {"on or beside the defect": 6}, "sites_where_it_is_the_lowest_of_the_charges_tried_somewhere_in_the_gap": 5, "sites_where_the_lowest_charge_is_unknown_as_one_has_no_energy": 1, "sites_by_unpaired_electrons": {"2": 6}, "sites_by_element_with_most_spin": {"Ru": 6}, "spin_on_the_added_Ru_where_the_state_has_unpaired_electrons": {"mean": 1.45, "standard_deviation": 0.05, "sites": 6}, "bonds_of_the_added_Ru": {"O": {"mean_number": 5.8, "mean_length_angstrom": 1.98}}, "formation_energy_in_r2scan_ev": {"mean": 7.4, "standard_deviation": 0.33, "sites": 6}}, {"charge": "−1", "sites_by_where_its_carriers_lie": {"on or beside the defect": 6}, "sites_where_it_is_the_lowest_of_the_charges_tried_somewhere_in_the_gap": 5, "sites_where_the_lowest_charge_is_unknown_as_one_has_no_energy": 1, "sites_by_unpaired_electrons": {"1": 6}, "sites_by_element_with_most_spin": {"Ru": 6}, "spin_on_the_added_Ru_where_the_state_has_unpaired_electrons": {"mean": 0.79, "standard_deviation": 0.02, "sites": 6}, "bonds_of_the_added_Ru": {"O": {"mean_number": 5.8, "mean_length_angstrom": 2.04}}, "formation_energy_in_r2scan_ev": {"mean": 9.47, "standard_deviation": 0.35, "sites": 6}}, {"charge": "−2", "sites_by_where_its_carriers_lie": {"on or beside the defect": 6}, "sites_where_it_is_the_lowest_of_the_charges_tried_somewhere_in_the_gap": 5, "sites_where_the_lowest_charge_is_unknown_as_one_has_no_energy": 1, "sites_by_unpaired_electrons": {"0": 6}, "bonds_of_the_added_Ru": {"O": {"mean_number": 5.8, "mean_length_angstrom": 2.08}}, "formation_energy_in_r2scan_ev": {"mean": 12.02, "standard_deviation": 0.29, "sites": 6}}], "film": {"cells": 6, "atoms_in_a_cell": {"O": 72, "Ti": 36}, "atoms_of_all_its_cells_by_number_of_bonds_in_r2scan": {"O": {"2": 92, "3": 292, "4": 48}, "Ti": {"4": 3, "5": 57, "6": 137, "7": 19}}, "density_in_r2scan_rvv10_g_per_cm3": 3.85, "static_dielectric_constant_in_r2scan": 33.0, "electronic_dielectric_constant_in_r2scan": 5.6, "gap_in_hse06_ev": 4.24, "gap_in_r2scan_ev": 2.98, "cells_found_to_trap_one_hole_stably_with_nothing_added_in_hse06": "6 of 6", "level_of_that_hole_above_valence_edge_in_hse06_ev": {"mean": 1.12, "standard_deviation": 0.08, "sites": 6}, "cells_found_to_trap_one_electron_stably_with_nothing_added_in_hse06": "6 of 6", "level_of_that_electron_above_valence_edge_in_hse06_ev": {"mean": 3.54, "standard_deviation": 0.08, "sites": 6}}, "run_times": ["a batch of r²SCAN relaxations in our DFT code, 124 runs (108 atoms): 12 to 712 s each on 16 vCPUs (AMD EPYC, Intel Xeon).", "a batch of HSE06 relaxations in our DFT code, 49 runs (108 atoms): 32 to 1,137 s each on 16 vCPUs (AMD EPYC, Intel Xeon).", "a batch of HSE06 single points in our DFT code, 6 runs (108 atoms): 695 to 1,269 s each on 16 vCPUs (AMD EPYC, Intel Xeon).", "a further HSE06 single point in our DFT code, 4 runs (108 atoms): 219 to 298 s each on 8 vCPUs (Intel Xeon).", "a further HSE06 relaxation in our DFT code, 3 runs (108 atoms): 136 to 278 s each on 16 vCPUs (Intel Xeon).", "a further r²SCAN relaxation in our DFT code (108 atoms): 77 s on 16 vCPUs (Intel Xeon).", "a further HSE06 single point in our DFT code (108 atoms): 115 s on 16 vCPUs (Intel Xeon)."]}